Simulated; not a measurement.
{"formula": "TiFe22B6", "space_group": "Fm-3m", "property": "orbital make-up of the electronic states", "method": {"name": "r²SCAN, with Löwdin's projections of the states", "program": "our DFT code", "known_error": "In our tests on 61 crystals, our DFT code and VASP agreed within 0.05 eV on a centre and 1 point on a share nine times in ten, but another choice of orbitals often changes a share by 10 to 60% of itself, and typically moves a centre by 0.1 eV, or by 0.3 for an early metal's d and 0.7 for a metal's p."}, "notes": ["Our DFT code projects the states on free atoms' orbitals, made orthogonal by Löwdin's method, and our own script averages over energy, so counts and shares are approximate.", "A shell's centre is the mean energy of the middle 80% of its filled states, over all its element's atoms, and its marks are the means around their 10% and 90% points. Its count includes its share of the bonds, so a formally empty shell has one too.", "Energies are from the Fermi level, and states are counted down to −12 eV, or −17 for Ti 3d and B 2p. A shell may have gaps between its marks, so its centre is a mean and needn't be a level. Weight in a distant band can pull a mark far out, and the centre too.", "Densities of states are of both spins, and are converged to about 5%, except beside narrow peaks and in dips. Those at the Fermi level are averaged over about 0.1 eV, so beside a steep edge they take in its tail.", "The rest of the states lies in shells that aren't named, such as most elements' outer s, or in no orbital, as between the atoms. Most metals' empty p shells aren't projected on, so their neighbours' counts and shares take in part of that weight.", "The remaining notes are on the crystal's structure and ground state.", "r²SCAN puts the magnetic metals Cr, Fe and Co too low in energy beside many of their compounds, so one that has been made can seem unstable, most of all where that element is among its competing phases.", "r²SCAN can give a metal moments that are too large, or that the real one lacks, and can choose the wrong order."], "values": {"filled_shells": {"Ti 3d": {"electrons_per_atom": 2.9, "centre_eV": -2.48, "lower_mark_eV": -5.4, "upper_mark_eV": -0.6}, "Fe 3d": {"electrons_per_atom": 6.7, "centre_eV": -2.77, "lower_mark_eV": -5.0, "upper_mark_eV": -1.0}, "B 2p": {"electrons_per_atom": 2.9, "centre_eV": -4.41, "lower_mark_eV": -6.5, "upper_mark_eV": -1.6}}, "states_at_the_fermi_level_per_eV_per_atom": 0.49, "mean_states_per_eV_per_atom_in_ranges_from_the_fermi_level": {"−1.5 to 0 eV": 0.8, "−0.3 to 0 eV": 0.45, "0 to 0.3 eV": 0.58, "0 to 1.5 eV": 0.73}, "shares_at_the_fermi_level_percent": {"Fe 3d": 84, "B 2p": 6, "Ti 3d": 2, "the rest": 8}, "states_at_the_fermi_level_per_eV_per_atom_of_its_element": {"Ti 3d": 0.22, "Fe 3d": 0.54, "B 2p": 0.15}}, "structure": {"cell": {"a": 10.676}, "sites": [["Ti", "4a", 0, 0, 0], ["Fe", "8c", 0.25, 0.25, 0.25], ["Fe", "32f", 0.3832, 0.3832, 0.3832], ["Fe", "48h", 0, 0.1734, 0.1734], ["B", "24e", 0.2721, 0, 0]], "relaxed_in": "r²SCAN", "starting_structure": "a calculated one from the Alexandria database"}, "ground_state": {"method": "r²SCAN", "program": "our DFT code", "energy_above_hull_meV_per_atom": 69, "magnetic_order": "ferrimagnetic"}, "notes_on_the_results": {"notes": ["Within 1.5 eV of the Fermi level the density of states, per eV and atom and averaged over about 0.1 eV, is highest (1.61) at the lower end of that range. Within 1.5 eV of the Fermi level it is lowest (0.43) at −0.10 eV."]}, "run_times": {"this_property": ["Our DFT code, r²SCAN single point with density of states (29 atoms, 6×6×6 k-mesh, 11×11×11 k-mesh for the density of states, spin-polarised): 2.5 min on 16 vCPUs (Intel Xeon)."]}}